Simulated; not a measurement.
{"step": "cyclo[C(CHC)CCHCHCH]* → cyclo[C(CHC)CCCHCH]* + H*", "face": "RuAl(100)", "about": "Part of a network of reactions for the thermal atomic layer deposition of RuAl on itself. The slab was cut from the crystal at rev-vdW-DF2's lattice (a = 2.993 Å), and is 8.8 Å thick, with its lowest 57% of atoms held and Al outermost. In rev-vdW-DF2 it had the lowest surface energy of 8 endings of 5 low-index faces that aren't polar, each in its smallest cell, at chemical potentials midway between those of the film's equilibria with its two neighbouring solids. In rev-vdW-DF2's tests of this slab with Cl, CO and an adatom, a finer k-mesh than the energies' moved an energy of adsorption by up to 0.02 eV (0.9%), a wider cell (where the site was the same) by 0.02 eV (0.9%), and more held layers by 0.02 eV (1.2%), where the percentages are of those energies' mean size.", "method": "Plane-wave PAW DFT in our DFT code. rev-vdW-DF2 made the structures and vibrations, from starts that learned potentials proposed, and r²SCAN+rVV10, optB88-vdW and RPBE are single points on those structures. optB88-vdW is close kin to rev-vdW-DF2, so their agreement shows little, and RPBE has no dispersion, so it binds large fragments too weakly. A star marks what is adsorbed. Each fragment is alone in its cell on a clean face, where a film that grows is crowded and rough. Energies are electronic, with no zero-point energy unless they say so. The slab is Al48Ru36, with its lowest 48 atoms held, in a cell of 1.07 nm² by 27.5 Å, with a dipole correction. Its k-mesh is 2×2 shifted for structures and 3×3 for energies, which are extrapolated from a Gaussian smearing of 0.2 eV. Each energy had a search for lower electronic states. rev-vdW-DF2's also tested for a magnet, and the other methods have spin only where it found one. Wavenumbers are with the slab held still, so by the reduced mass the stretch of a bond to one of its atoms is too low, by up to about half where that atom is much the lighter. Reactants and products are each at their lowest found, and apart, from runs that aren't among those timed here. Atoms count as bonded within 1.22 times the sum of their covalent radii plus 0.1 Å, and hollows of different stacking aren't told apart.", "search": "The learned potential PET-MAD began 18 scans and 40 guesses with the bonds half made, and refined the lowest, which it also tried at 24 other places. Another learned potential climbed from 32 copies of the lowest tops. DFT tried 3 of the lowest paths, and a lower one may exist. Moves between sites and conformers are taken to be faster than the step. One calculator jumped between all these structures, which is the likely cause of any warning on its trajectory's energy.", "known_errors": ["Against 15 barriers of small molecules on Ru, Rh, Ir and NiAl, derived from measurements (three are those of functionals that match molecular beams, one of them RPBE), the mean absolute error was 0.41 eV (46% of the mean size) in rev-vdW-DF2, 0.50 (55%) in r²SCAN+rVV10, 0.35 (39%) in optB88-vdW and 0.16 (18%) in RPBE. On average rev-vdW-DF2 put the 7 from the gas 0.56 eV (77%) too low, the 5 splittings on the surface 0.29 eV (31%) too low and the 3 recombinations 0.28 eV (22%) too high. In rev-vdW-DF2, 29 differences between them of over 0.2 eV (0.87 on average) were 58% off, and 86% had the right sign. So rev-vdW-DF2 missed our pass mark (0.2 eV and 25%, with differences under 50% off and 85% right in sign). RPBE met it. Trends between faces are barely tested. No measured case had a halogen, a precursor or a large ligand, or was on Mo or a silicide.", "A random 162 steps were searched again on PET-MAD alone, about three times as hard and from another seed. In rev-vdW-DF2 its top was over 0.1 eV lower (about 14% of a typical barrier) in 24, and that much higher in 11. Only 10 of the lower ones were converged saddles that lead to the products, and those were at most 0.5 eV lower.", "As a test of the program alone, VASP made r²SCAN+rVV10 single points on the same structures for 1099 steps of smaller fragments without spin. Its barriers differed from our DFT code's by a mean 0.004 eV (0.6% of their mean size), and by at most 0.03."], "outcome": "The top is a saddle that was converged on DFT's forces, with a negative curvature along its mode. DFT relaxations from its two sides gave the structures before and after it. Those could stop at 0.05 eV/Å, so either may be a shelf and no true minimum.", "top_above_the_reactants_eV": {"rev-vdW-DF2": 1.53, "r²SCAN+rVV10": 1.42, "optB88-vdW": 1.73, "RPBE": 1.63, "range": "0.31 eV, 20% of their mean size (0.31 eV without RPBE)"}, "reaction_energy_eV": {"rev-vdW-DF2": 0.33, "r²SCAN+rVV10": 0.39, "optB88-vdW": 0.32, "RPBE": 0.44, "range": "0.12 eV, 32% of their mean size (0.07 eV without RPBE)", "signs": "agree"}, "rates": {"about": "By transition-state theory, at kT/h over the highest in free energy of the top and the two sides, with no tunnelling, diffusion or count of equivalent paths. Where two fragments meet, a constant is per site, and is to be multiplied by both coverages. The adsorbate's atoms vibrate harmonically on a rigid slab, with imaginary modes and those under 50 cm⁻¹ raised to that, which understates the entropy of what is loosely bound.", "°C": [200, 300, 400], "forward": {"rev-vdW-DF2_zero_point_change_to_the_top_eV": -0.19, "rev-vdW-DF2_prefactor_over_the_top_at_300_°C_per_s": "3.5e+13", "log10_rate_constant_per_s": {"rev-vdW-DF2": [-0.8, 1.8, 3.6], "r²SCAN+rVV10": [0.4, 2.8, 4.5], "optB88-vdW": [-2.9, 0.1, 2.2], "RPBE": [-1.8, 1.0, 2.9], "range": [3.3, 2.7, 2.3], "range_without_RPBE": [3.3, 2.7, 2.3]}}, "backward": {"rev-vdW-DF2_zero_point_change_to_the_top_eV": -0.05, "rev-vdW-DF2_prefactor_over_the_top_at_300_°C_per_s": "3.8e+13", "log10_rate_constant_per_s": {"rev-vdW-DF2": [1.3, 3.5, 5.0], "r²SCAN+rVV10": [3.1, 5.0, 6.3], "optB88-vdW": [-1.0, 1.6, 3.5], "RPBE": [1.4, 3.6, 5.1], "range": [4.1, 3.4, 2.8], "range_without_RPBE": [4.1, 3.4, 2.8]}}}, "in_rev-vdW-DF2": {"apart": {"cyclo[C(CHC)CCHCHCH]*": "C to 2 Al and 1 Ru; C to 1 Al (×3)", "cyclo[C(CHC)CCCHCH]*": "C to 2 Al and 1 Ru; C to 1 Al (×2); C to 2 Al (×2)", "H*": "H to 1 Al"}, "along_the_path": {"before": {"eV_against_the_top_on_the_structures_mesh": -1.13, "parting_C6–H7_Å": 1.1, "bonded": "C to 3 Al and 1 Ru; C to 1 Al (×2); C to 2 Al and 1 Ru"}, "top": {"eV_against_the_top_on_the_structures_mesh": 0.0, "parting_C6–H7_Å": 1.56, "bonded": "C to 3 Al and 1 Ru; C to 4 Al and 1 Ru; C to 2 Al; H to 2 Al and 1 Ru"}, "after": {"eV_against_the_top_on_the_structures_mesh": -1.12, "parting_C6–H7_Å": 2.59, "bonded": "C to 2 Al and 1 Ru; C to 1 Al (×2); C to 2 Al (×2); H to 1 Ru"}}, "at_the_top": {"bonds_to_the_slab_Å": {"C1–Al(s)": [1.99, 2.19, 2.41], "C1–Ru(s)": [2.21], "C5–Al(s)": [2.25, 2.35, 2.41, 2.43], "C5–Ru(s)": [2.25], "C6–Al(s)": [2.06, 2.44], "H7–Al(s)": [1.93, 1.94], "H7–Ru(s)": [1.99]}, "own_bonds_Å": {"C1–C2": 1.39, "C2–C4": 1.44, "C4–C5": 1.47, "C5–C6": 1.47, "C6–C8": 1.44, "C4–C10": 1.44, "C8–C10": 1.38}, "bader_charge_e": -3.44, "bader_charges_e": {"C1": -1.4, "C2": -0.1, "C4": -0.17, "C5": -0.9, "C6": -0.71, "C8": -0.04, "C10": -0.05}, "work_function_eV": {"clean": 3.36, "with_it": 3.51}, "d_band_centre_of_the_bonded_atoms_when_clean_eV": -1.24, "largest_move_of_a_slab_atom_Å": 0.15, "wavenumbers_cm-1": "1378i 62 108 128 201 232 273 286 347 397 568 583 603 694 745 821 824 879 908 988 1048 1052 1073 1153 1169 1258 1263 1359 1416 1449 2962 3088 3107", "structure_Å": "C1 0.00 0.00 0.92; C2 -0.65 0.44 2.06; H3 -0.33 0.06 3.04; C4 -1.76 1.37 2.12; C5 -2.49 1.98 1.00; C6 -3.45 2.89 1.65; H7 -4.61 3.35 0.71; C8 -3.33 2.75 3.07; H9 -3.92 3.29 3.81; C10 -2.33 1.85 3.35; H11 -1.98 1.54 4.34; Ru(s) -0.16 0.33 -1.26; Al(s) 1.91 0.67 0.08; Al(s) -2.23 -0.14 0.02; Al(s) 0.36 -1.77 0.09; Ru(s) -2.60 1.99 -1.25; Al(s) -2.98 4.17 0.10; Al(s) -0.54 2.47 0.01; Al(s) -4.69 1.52 0.06; Ru(s) -5.11 3.64 -1.19"}}, "run_times": ["a search for a fragment's poses with the learned potential PET-MAD (95 atoms): 503 s on 16 vCPUs (AMD EPYC).", "a search for a step's saddles with the learned potential PET-MAD (95 atoms): 601 s on 16 vCPUs (AMD EPYC).", "rev-vdW-DF2 search for a saddle and its ends in our DFT code, with the learned potential PET-MAD choosing the steps, 2 runs (95 atoms): 550 to 794 s each on 16 vCPUs (AMD EPYC).", "rev-vdW-DF2 relaxation of a slab in our DFT code (84 atoms): 28 s on 16 vCPUs (AMD EPYC).", "rev-vdW-DF2 single point on a slab in our DFT code, with a search for lower electronic states, 3 runs (84 to 95 atoms): 16 to 295 s each on 16 vCPUs (AMD EPYC).", "r²SCAN+rVV10 single point on a slab in our DFT code, with a search for lower electronic states, 2 runs (84 to 95 atoms): 105 to 199 s each on 16 vCPUs (AMD EPYC).", "optB88-vdW single point on a slab in our DFT code, with a search for lower electronic states, 2 runs (84 to 95 atoms): 30 to 65 s each on 16 vCPUs (AMD EPYC).", "RPBE single point on a slab in our DFT code, with a search for lower electronic states, 2 runs (84 to 95 atoms): 25 to 102 s each on 16 vCPUs (AMD EPYC, Intel Xeon).", "searches for saddles and their ends with a learned potential, and not DFT (95 atoms): 26 s on one shared H100.", "rev-vdW-DF2 force constants of an adsorbate by finite differences in our DFT code, 2 runs (95 atoms): 868 to 942 s each on 16 vCPUs (AMD EPYC)."]}